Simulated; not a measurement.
{"formula": "KHg2Br4", "space_group": "P1", "property": "electric field gradients and quadrupole couplings", "method": {"name": "r²SCAN+rVV10", "program": "dft", "known_error": "These runs use's own PAW data, which differ from the ground state's."}, "notes": ["The gradients are for atoms at rest. Vzz is the tensor's principal value of largest size. A coupling is the size of eQVzz/h, for the isotope's tabulated quadrupole moment Q (Stone, IAEA, INDC(NDS)-0833, 2021). A site's number counts its element's sites in the structure's order.", "Spin–orbit coupling is left out, which can move the gradients at and beside Hg. In our tests it moved some heavy elements' by next to nothing, and Bi's in Bi₂Se₃ by over half.", "The remaining notes are on the crystal's structure and ground state.", "The gap of a halide in r²SCAN+rVV10 is typically 25 to 35% too narrow, by our tests."], "caution": "Some of these results are doubtful; see the notes after them.", "values": {"sites": {"K1": {"Vzz_1e21_V_per_m2": 0.97, "asymmetry": 0.08, "isotope": "39K", "quadrupole_coupling_size_MHz": 1.42, "highest_NQR_line_MHz": 0.711}, "K2": {"Vzz_1e21_V_per_m2": 0.52, "asymmetry": 0.81, "isotope": "39K", "quadrupole_coupling_size_MHz": 0.754, "highest_NQR_line_MHz": 0.417}, "Hg1": {"Vzz_1e21_V_per_m2": -57.7, "asymmetry": 0.11, "Vzz_axis": "towards a neighbouring Br", "isotope": "201Hg", "quadrupole_coupling_size_MHz": 540, "highest_NQR_line_MHz": 270}, "Hg2": {"Vzz_1e21_V_per_m2": -55.4, "asymmetry": 0.14, "Vzz_axis": "along its bonds to Br and Hg", "isotope": "201Hg", "quadrupole_coupling_size_MHz": 519, "highest_NQR_line_MHz": 260}, "Hg3": {"Vzz_1e21_V_per_m2": 23.5, "asymmetry": 0.18, "Vzz_axis": "towards a neighbouring Br", "isotope": "201Hg", "quadrupole_coupling_size_MHz": 220, "highest_NQR_line_MHz": 110}, "Hg4": {"Vzz_1e21_V_per_m2": -47.4, "asymmetry": 0.55, "Vzz_axis": "towards a neighbouring Br", "isotope": "201Hg", "quadrupole_coupling_size_MHz": 444, "highest_NQR_line_MHz": 233}, "Br1": {"Vzz_1e21_V_per_m2": 31.0, "asymmetry": 0.06, "isotope": "79Br", "quadrupole_coupling_size_MHz": 231, "highest_NQR_line_MHz": 116}, "Br2": {"Vzz_1e21_V_per_m2": 47.7, "asymmetry": 0.09, "isotope": "79Br", "quadrupole_coupling_size_MHz": 356, "highest_NQR_line_MHz": 178}, "Br3": {"Vzz_1e21_V_per_m2": 14.9, "asymmetry": 0.66, "isotope": "79Br", "quadrupole_coupling_size_MHz": 111, "highest_NQR_line_MHz": 59.6}, "Br4": {"Vzz_1e21_V_per_m2": 31.4, "asymmetry": 0.15, "isotope": "79Br", "quadrupole_coupling_size_MHz": 234, "highest_NQR_line_MHz": 117}, "Br5": {"Vzz_1e21_V_per_m2": 38.6, "asymmetry": 0.14, "isotope": "79Br", "quadrupole_coupling_size_MHz": 288, "highest_NQR_line_MHz": 145}, "Br6": {"Vzz_1e21_V_per_m2": 42.9, "asymmetry": 0.11, "isotope": "79Br", "quadrupole_coupling_size_MHz": 320, "highest_NQR_line_MHz": 160}, "Br7": {"Vzz_1e21_V_per_m2": 32.3, "asymmetry": 0.25, "isotope": "79Br", "quadrupole_coupling_size_MHz": 241, "highest_NQR_line_MHz": 122}, "Br8": {"Vzz_1e21_V_per_m2": 33.8, "asymmetry": 0.21, "isotope": "79Br", "quadrupole_coupling_size_MHz": 253, "highest_NQR_line_MHz": 127}}}, "structure": {"cell": {"a": 7.261, "b": 8.417, "c": 9.471, "alpha": 110.58, "beta": 120.39, "gamma": 86.12}, "sites": [["K", "1a", 0, 0, 0], ["K", "1a", 0.2717, 0.7368, 0.4623], ["Hg", "1a", 0.1558, 0.4537, 0.6777], ["Hg", "1a", 0.4305, 0.2416, 0.7019], ["Hg", "1a", 0.5816, 0.8149, 0.0657], ["Hg", "1a", 0.6041, 0.3582, 0.2175], ["Br", "1a", 0.3054, 0.6662, 0.0938], ["Br", "1a", 0.3942, 0.3208, 0.346], ["Br", "1a", 0.3541, 0.0441, 0.896], ["Br", "1a", 0.6523, 0.6548, 0.8096], ["Br", "1a", 0.6695, 0.0429, 0.6274], ["Br", "1a", 0.8312, 0.4139, 0.1086], ["Br", "1a", 0.9283, 0.0241, 0.3306], ["Br", "1a", 0.9136, 0.6685, 0.5718]], "relaxed_in": "r²SCAN+rVV10", "starting_structure": "a calculated one from the Alexandria database"}, "ground_state": {"method": "r²SCAN+rVV10", "program": "dft", "energy_above_hull_meV_per_atom": 46, "magnetic_order": "none"}, "notes_on_the_results": {"notes": ["We haven't compared a gradient at Hg1, Hg2, Hg3 and Hg4 with measurement, so the known error doesn't cover it.", "Where the asymmetry is near 1, Vzz's sign and axis say little.", "The remaining notes are on the crystal's structure and ground state.", "The crystal's relaxation moved far from the starting structure."]}, "run_times": {"this_property": ["r²SCAN+rVV10 single point with electric field gradients (14 atoms, 96 k-points): 92 s on 4 vCPUs (Intel Xeon)."]}}